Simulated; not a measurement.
{"material": "amorphous In₆₀Ga₄₀ oxide", "family": "amorphous oxide semiconductors", "design": {"base": "In", "second": "Ga", "second_percent": 40, "third": null, "third_percent": 0, "fourth": null, "fourth_percent": 0}, "nominal_atomic_percent": {"Ga": 16.0, "In": 24.0, "O": 60.0}, "method": "One cell of this glass, which learned potentials quenched from the melt and DFT then relaxed. One cell's values scatter about the glass's. Springs kept the hot anions from pairing. So fast a quench leaves more disorder than a real glass has, and the composition may really crystallise or unmix. VASP then calculated the cells in r²SCAN+rVV10 at one k-point, without spin. A cell counts as relaxed if no force is over 0.15 eV/Å. A learned potential proposes how the ions follow a strain or a field, and directions in which it slides are pinned. That can leave one cell's modulus a fifth too high. The moduli are Voigt's averages, an upper bound. Neighbours are counted within 1.32 times the cation's usual distance to its three nearest anions, and their means are over the cations. The mean bond length averages each kind of bond's median. The formation energy is from the elements' crystals and molecules, whose runs had their own cutoff and k-meshes, with no correction. The electrons' responses are plain r²SCAN's. ε∞ is from our DFT code, by perturbation theory on a 3×3×3 mesh, with the cells as VASP had relaxed them. The ions' part of κ is VASP's, with Born charges from a finite field at one k-point. The spectrum is VASP's, of independent electrons on a 3×3×3 mesh, with the empty bands raised by HSE06's shift. Tauc's line is fitted where α is 30,000 to 200,000 per cm, and no gap is given where it ends well below the cells' lowest transitions. The index is at 633 nm, from our DFT code's ε∞, with that spectrum's dispersion.", "check_against_measurements": {"summary": "Against measurements on dense films and bulk glasses of oxides and oxynitrides, this method's mean error, and its root-mean-square error in a change, were: density 1% low and 5% (45 cases); Young's modulus 18% low and 21% (29 cases); index 1% high and 3% (34 cases); dielectric constant κ 3% low and 37% (76 cases); Tauc gap 13% low and 23% (31 cases, and 1 with no value). Over amorphous materials of all sorts, they were 1% high and 2% for 50 bond lengths, and 1% high and 13% for 53 coordination numbers. No formation energy or thermal conductivity was compared. Those cases had ε∞ from VASP's finite field at one k-point, so the index and κ with our DFT code's ε∞ haven't been compared with measurements.", "properties": {"density": {"bar": "met", "least_change_taken_as_resolved": "12%"}, "Young's modulus": {"bar": "missed, with an error in a change of 21% (23% among films), against a bar of 11% and 64% for predicting no change", "least_change_taken_as_resolved": "26%"}, "refractive index": {"bar": "missed, with an error in a change of 4.1% among films, against a bar of 3.5% and 19% for predicting no change", "least_change_taken_as_resolved": "7%"}, "dielectric constant κ": {"bar": "missed, with an error in a change of 37% (45% among films), against a bar of 15% and 90% for predicting no change", "least_change_taken_as_resolved": "57%"}, "mean bond length": {"bar": "missed, with an error in a change of 2.7% among films, against a bar of 2% and 22% for predicting no change", "least_change_taken_as_resolved": "4%"}, "mean coordination number": {"bar": "missed, with an error in a change of 13% (15% among films), against a bar of 10% and 69% for predicting no change", "least_change_taken_as_resolved": "17%"}}}, "atoms_in_the_cell": {"Ga": 16, "In": 24, "O": 60}, "density_g_per_cm3": 6.266, "youngs_modulus_gpa": 108.48, "mean_coordination": 5.05, "mean_bond_length_angstrom": 2.056, "formation_energy_ev_per_atom": -1.867, "static_dielectric_constant": 17.973, "refractive_index": 2.092, "bulk_modulus_gpa": 108.14, "shear_modulus_gpa": 40.696, "electronic_dielectric_constant": 4.159, "hse06_gap_between_levels_at_gamma_ev": 2.402, "failures": [], "structure_from_the_learned_potential": {"cubic_cell_side_angstrom": 10.878, "positions_angstrom": {"Ga": [[5.067, 3.205, 7.681], [7.97, 2.908, 4.942], [5.599, 8.194, 5.64], [5.681, 4.091, 10.668], [2.744, 9.047, 5.426], [0.097, 4.276, 3.403], [5.444, 9.183, 10.554], [3.828, 1.553, 9.604], [7.514, 0.901, 2.232], [4.426, 2.123, 1.616], [2.096, 1.907, 3.985], [0.484, 7.975, 9.759], [6.857, 1.206, 10.404], [10.533, 6.727, 1.689], [8.208, 3.373, 8.256], [5.352, 5.02, 5.013]], "In": [[8.886, 5.703, 10.256], [5.554, 6.975, 2.333], [7.091, 0.298, 7.524], [10.292, 4.918, 6.688], [2.869, 5.815, 10.772], [8.45, 8.526, 8.513], [5.705, 6.21, 8.189], [0.823, 2.616, 1.037], [2.513, 0.873, 6.963], [8.091, 6.38, 4.57], [8.409, 8.687, 1.588], [5.018, 1.461, 4.973], [7.923, 9.94, 4.616], [9.767, 0.204, 10.014], [3.236, 8.791, 8.344], [10.209, 0.665, 6.262], [0.989, 3.289, 8.869], [0.228, 10.139, 3.246], [8.051, 4.254, 2.142], [4.323, 10.041, 2.896], [0.079, 8.159, 6.319], [2.14, 10.567, 0.284], [2.516, 6.914, 3.444], [2.514, 4.569, 5.973]], "O": [[7.606, 6.745, 8.96], [4.026, 8.112, 6.537], [8.858, 9.168, 10.469], [10.38, 7.71, 8.252], [3.987, 9.716, 0.81], [2.264, 7.497, 9.641], [3.09, 1.633, 0.39], [4.819, 8.214, 3.925], [1.296, 4.929, 7.628], [4.473, 4.787, 6.862], [2.346, 9.206, 3.519], [0.784, 0.807, 4.636], [0.613, 4.166, 5.145], [10.028, 9.653, 5.168], [9.68, 4.343, 8.835], [0.664, 1.721, 7.381], [0.303, 1.74, 10.124], [3.237, 2.632, 8.247], [7.717, 2.45, 3.144], [0.971, 0.527, 1.778], [6.464, 5.459, 3.374], [8.391, 1.095, 0.539], [6.367, 8.383, 1.062], [1.678, 9.578, 6.944], [4.906, 3.83, 1.423], [8.748, 10.496, 2.755], [8.861, 3.371, 6.519], [10.118, 3.836, 1.787], [1.719, 7.368, 5.343], [9.138, 10.415, 7.918], [4.672, 5.348, 9.834], [3.702, 10.693, 5.54], [7.617, 8.105, 3.602], [5.903, 1.017, 1.228], [6.323, 6.469, 5.936], [7.477, 4.28, 0.125], [0.633, 9.761, 10.073], [5.441, 1.48, 7.071], [3.737, 1.281, 3.13], [3.658, 5.384, 4.391], [8.192, 1.014, 5.622], [1.633, 3.225, 2.85], [6.124, 3.318, 5.183], [3.195, 10.823, 8.983], [10.492, 8.499, 2.108], [1.736, 4.128, 10.653], [6.572, 4.188, 8.259], [6.13, 0.048, 3.774], [6.315, 10.508, 9.544], [8.96, 4.525, 4.114], [10.799, 6.536, 10.759], [0.766, 5.948, 2.847], [3.583, 6.746, 1.642], [8.69, 6.378, 1.506], [3.083, 2.495, 5.474], [6.917, 9.274, 6.43], [7.996, 1.688, 8.886], [5.464, 2.391, 9.792], [5.051, 8.094, 9.115], [9.481, 6.691, 6.021]]}}, "structure_relaxed_by_dft": {"cubic_cell_side_angstrom": 10.858, "positions_angstrom": {"Ga": [[5.048, 3.205, 7.66], [7.959, 2.906, 4.936], [5.592, 8.174, 5.614], [5.68, 4.102, 10.639], [2.736, 9.026, 5.417], [0.08, 4.264, 3.418], [5.433, 9.166, 10.534], [3.816, 1.559, 9.591], [7.496, 0.887, 2.233], [4.419, 2.14, 1.62], [2.095, 1.905, 3.977], [0.473, 7.965, 9.748], [6.848, 1.212, 10.382], [10.519, 6.704, 1.699], [8.194, 3.371, 8.251], [5.339, 5.014, 5.003]], "In": [[8.89, 5.7, 10.231], [5.516, 6.92, 2.295], [7.077, 0.298, 7.506], [10.277, 4.92, 6.694], [2.831, 5.804, 10.731], [8.404, 8.504, 8.48], [5.686, 6.206, 8.162], [0.814, 2.612, 1.036], [2.514, 0.881, 6.946], [8.08, 6.371, 4.552], [8.397, 8.668, 1.581], [5.014, 1.457, 4.964], [7.918, 9.921, 4.613], [9.75, 0.197, 9.987], [3.236, 8.782, 8.327], [10.194, 0.667, 6.265], [0.986, 3.287, 8.847], [0.22, 10.123, 3.244], [8.033, 4.244, 2.127], [4.321, 10.016, 2.887], [0.079, 8.145, 6.321], [2.131, 10.558, 0.29], [2.509, 6.909, 3.44], [2.502, 4.589, 5.962]], "O": [[7.59, 6.714, 8.937], [4.021, 8.084, 6.525], [8.838, 9.129, 10.439], [10.339, 7.677, 8.245], [3.973, 9.696, 0.808], [2.26, 7.496, 9.615], [3.075, 1.647, 0.401], [4.811, 8.178, 3.895], [1.305, 4.953, 7.631], [4.454, 4.8, 6.847], [2.337, 9.191, 3.509], [0.797, 0.794, 4.648], [0.607, 4.122, 5.165], [10.01, 9.633, 5.165], [9.678, 4.334, 8.823], [0.664, 1.731, 7.369], [0.295, 1.736, 10.101], [3.219, 2.64, 8.232], [7.697, 2.446, 3.135], [0.967, 0.536, 1.79], [6.463, 5.443, 3.363], [8.384, 1.077, 0.543], [6.35, 8.361, 1.067], [1.667, 9.575, 6.934], [4.936, 3.85, 1.443], [8.757, 10.476, 2.757], [8.851, 3.362, 6.513], [10.098, 3.85, 1.765], [1.716, 7.331, 5.353], [9.133, 10.392, 7.901], [4.65, 5.352, 9.813], [3.715, 10.665, 5.529], [7.616, 8.102, 3.599], [5.881, 1.01, 1.22], [6.327, 6.453, 5.922], [7.484, 4.259, 0.103], [0.623, 9.753, 10.065], [5.421, 1.469, 7.061], [3.739, 1.275, 3.13], [3.649, 5.368, 4.355], [8.172, 1.01, 5.616], [1.623, 3.228, 2.844], [6.112, 3.312, 5.187], [3.187, 10.805, 8.968], [10.489, 8.489, 2.089], [1.737, 4.103, 10.631], [6.555, 4.189, 8.238], [6.132, 0.04, 3.761], [6.302, 10.492, 9.515], [8.957, 4.51, 4.104], [10.813, 6.501, 10.75], [0.744, 5.947, 2.9], [3.545, 6.723, 1.622], [8.665, 6.372, 1.501], [3.088, 2.499, 5.471], [6.913, 9.246, 6.434], [7.983, 1.679, 8.867], [5.454, 2.401, 9.773], [5.052, 8.079, 9.089], [9.471, 6.68, 5.995]]}}, "run_times": ["r²SCAN response to a field in our DFT code, 4 runs (100 atoms): 27 to 30 s each on one H100."]}